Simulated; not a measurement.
{"formula": "CsErSiS4", "space_group": "P2_12_12_1", "property": "refractive index and optical absorption", "method": {"name": "r²SCAN+rVV10 by independent particles, moved to HSE06's gap, without excitons, local fields, phonons or spin–orbit coupling", "program": "our DFT code"}, "notes": ["The 4f electrons of Er are held in the core, so every transition from or to them is missing, and the real crystal can absorb light below these onsets.", "The onsets share the error of HSE06's gap. In our tests on six semiconductors with 4f electrons in the core, HSE06's gap was narrower than the measured one, mostly an edge of absorption, by 0.35 eV on average and by up to 0.6.", "Coordinates of k are in the reciprocal axes of the conventional cell.", "The remaining notes are on the crystal's structure and ground state.", "Er is calculated as trivalent, with its 4f electrons held in the core, so their moment and levels are left out. Its PAW file is pslibrary's, regenerated with an added f projector that was set by agreement with VASP.", "The gap in r²SCAN+rVV10 is usually too narrow, but the 4f levels that are left out, above all Pr's and Tb's, can really lie inside a wide gap, and make the real one narrower still."], "values": {"refractive_index_at_long_wavelengths": 2.14, "electronic_permittivity": 4.58, "refractive_index_at_589_nm": 2.21, "refractive_index_at_589_nm_by_polarisation": {"along a": 2.25, "along b": 2.21, "along c": 2.17}, "birefringence_at_long_wavelengths": 0.063, "birefringence_at_589_nm": 0.077, "abbe_number": 22, "onset_of_direct_absorption_at_1_per_μm_eV": 4.22, "onset_above_band_gap_eV": 0.26, "onset_of_direct_absorption_at_10_per_μm_eV": 4.61, "direct_absorption_at_589_nm_per_μm": 0, "efficiency_of_an_ideal_solar_cell_0.5_μm_thick_by_direct_absorption_percent": 0.0}, "structure": {"cell": {"a": 6.267, "b": 6.633, "c": 17.537}, "sites": [["Cs", "4a", 0.001, 0.0102, 0.0309], ["Er", "4a", 0.2078, 0.5186, 0.7281], ["Si", "4a", 0.2098, 0.0205, 0.3324], ["S", "4a", 0.0571, 0.5155, 0.0955], ["S", "4a", 0.0641, 0.7465, 0.8528], ["S", "4a", 0.1021, 0.2459, 0.8437], ["S", "4a", 0.1055, 0.0769, 0.2196]], "relaxed_in": "r²SCAN+rVV10", "starting_structure": "a measured one from the Crystallography Open Database"}, "ground_state": {"method": "r²SCAN+rVV10", "program": "our DFT code", "energy_above_hull_meV_per_atom": 0, "magnetic_order_without_4f_moments": "none"}, "notes_on_the_results": {"notes": ["Every transition is moved up by 0.67 eV, which makes the least direct gap 4.00 eV, as in HSE06. The band gap in HSE06 is 3.97 eV, and without phonons nothing is absorbed between the two.", "The transition across r²SCAN+rVV10's least direct gap, at the zone-boundary point k = (0.5, 0, 0.5), is weak: its Kane energy 2|p|²/m is 0.02 eV, as a mean over polarisations (0.00 along a, 0.07 along b and 0.00 along c). Several states lie at each end, and the Kane energy is summed over those at one end. The first transition at that point whose mean Kane energy is 1 eV or more lies 0.61 eV higher.", "Some polarisation reaches 1 per μm at 4.18 eV, and at 4.30 eV all of them do, a spread of 0.12 eV. By axis, it is first reached at 4.18 eV along a, 4.30 eV along b and 4.28 eV along c.", "Up to 11 eV, the mean ε₂, smoothed, has a peak of 7.9 at 8.0 eV."], "on_the_method": {"known_error": "We have no test with 4f electrons held in the core, and in our tests on 54 other crystals with direct gaps over 1.2 eV, it missed the refractive index measured below the gap by 3% on average."}}, "run_times": {"this_property": ["Our DFT code, HSE06 single point with band energies (28 atoms, 8 k-points, bands at 5 k-points): 2.7 min on 32 vCPUs (AMD EPYC).", "Our DFT code, r²SCAN+rVV10 single point with independent-particle optics, 2 runs (28 atoms, 36 k-points): 36 s (1 k-point for the optics, 77 empty bands) and 7.4 min (151 empty bands) on 16 vCPUs (AMD EPYC).", "Together these used 3.6 vCPU-hours."]}}